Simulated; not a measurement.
{"formula": "Ba2Sr2Sn15", "space_group": "R-3m", "property": "orbital make-up of the electronic states", "method": {"name": "r²SCAN, with Löwdin's projections of the states", "program": "our DFT code", "known_error": "In our tests on 61 crystals, our DFT code and VASP agreed within 0.05 eV on a centre and 1 point on a share nine times in ten, but another choice of orbitals often changes a share by 10 to 60% of itself, and typically moves a centre by 0.1 eV, or by 0.3 for an early metal's d and 0.7 for a metal's p."}, "notes": ["Our DFT code projects the states on free atoms' orbitals, made orthogonal by Löwdin's method, and our own script averages over energy, so counts and shares are approximate.", "A shell's centre is the mean energy of the middle 80% of its filled states, over all its element's atoms, and its marks are the means around their 10% and 90% points. Its count includes its share of the bonds, so a formally empty shell has one too.", "Energies are from the Fermi level, and states are counted down to −17 eV. A shell may have gaps between its marks, so its centre is a mean and needn't be a level. Weight in a distant band can pull a mark far out, and the centre too.", "Densities of states are of both spins, and are converged to about 5%, except beside narrow peaks and in dips. Those at the Fermi level are averaged over about 0.1 eV, so beside a steep edge they take in its tail.", "The rest of the states lies in shells that aren't named, such as most elements' outer s, or in no orbital, as between the atoms. Most metals' empty p shells aren't projected on, so their neighbours' counts and shares take in part of that weight.", "The empty d shells of Ba and Sr are projected on for the shares, and not for the counts.", "The d shells of Ba and Sr are wide enough to take in part of the neighbours' states, so their weight at the Fermi level can be too high.", "These states are calculated without spin–orbit coupling, which would split Ba 5p and Sn 5p.", "The remaining notes are on the crystal's structure and ground state.", "r²SCAN puts grey tin, the reference for Sn, about 0.1 eV per atom too far below white tin, the metal (against the real difference in Mehl et al., arXiv:2010.07168). So a metal's formation energy can be about 0.1 eV too high for each Sn atom, as our fit to measured intermetallics also finds, with a wide scatter. That changes its energy above the hull only where elemental Sn is a competing phase."], "values": {"filled_shells": {"Ba 5p": {"electrons_per_atom": 6.0, "centre_eV": -14.4, "lower_mark_eV": -14.4, "upper_mark_eV": -14.4}, "Sn 5s": {"electrons_per_atom": 1.6, "centre_eV": -6.88, "lower_mark_eV": -9.6, "upper_mark_eV": -2.3}, "Sn 5p": {"electrons_per_atom": 2.7, "centre_eV": -2.73, "lower_mark_eV": -7.5, "upper_mark_eV": -0.6}}, "states_at_the_fermi_level_per_eV_per_atom": 0.56, "mean_states_per_eV_per_atom_in_ranges_from_the_fermi_level": {"−1.5 to 0 eV": 0.5, "−0.3 to 0 eV": 0.52, "0 to 0.3 eV": 0.48, "0 to 1.5 eV": 0.54}, "shares_at_the_fermi_level_percent": {"Sn 5p": 65, "Sn 5s": 14, "Ba 5d": 9, "Sr 4d": 7, "the rest": 5}, "states_at_the_fermi_level_per_eV_per_atom_of_its_element": {"Ba 5d": 0.49, "Sr 4d": 0.4, "Sn 5s": 0.096, "Sn 5p": 0.46}}, "structure": {"cell": {"a": 10.505, "c": 18.585}, "sites": [["Ba", "6c", 0, 0, 0.3494], ["Sr", "6c", 0, 0, 0.105], ["Sn", "9d", 0.5, 0, 0.5], ["Sn", "18f", 0.2904, 0, 0], ["Sn", "18h", 0.1646, 0.8354, 0.4608]], "relaxed_in": "r²SCAN", "starting_structure": "a calculated one from the Alexandria database"}, "ground_state": {"method": "r²SCAN", "program": "our DFT code", "energy_above_hull_meV_per_atom": 160, "magnetic_order": "none"}, "notes_on_the_results": {"notes": ["Within 1.5 eV of the Fermi level the density of states, per eV and atom and averaged over about 0.1 eV, is highest (0.63) at +1.40 eV. Within 1.5 eV of the Fermi level it is lowest (0.40) at −0.40 eV."]}, "run_times": {"this_property": ["Our DFT code, r²SCAN single point with density of states, 2 runs (19 atoms, 5×5×5 k-mesh, 8×8×8 k-mesh for the density of states): 59 to 70 s each on 16 vCPUs (Intel Xeon).", "Of these, the runs added for the analysis of the shells (methods run: r²SCAN) used 19 vCPU-minutes.", "Of these, the runs added for the analysis of the Fermi level (methods run: r²SCAN) used 16 vCPU-minutes.", "A calculation may also rest on runs that weren't added for it."]}}